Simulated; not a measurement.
{"formula": "K2SnTeO6", "space_group": "R3", "property": "electric field gradients and quadrupole couplings", "method": {"name": "r²SCAN", "program": "dft", "known_error": "In our tests on 74 crystals, 83 quadrupole couplings of various elements lay typically 10% from the measured ones, and within 25% four times in five, though small ones can be far off."}, "notes": ["The gradients are for atoms at rest. Vzz is the tensor's principal value of largest size. A coupling is the size of eQVzz/h, for the isotope's tabulated quadrupole moment Q (Stone, IAEA, INDC(NDS)-0833, 2021). A site's number counts its element's sites in the structure's order.", "Spin–orbit coupling is left out, which can move the gradients at and beside Sn and Te. In our tests it moved some heavy elements' by next to nothing, and Bi's in Bi₂Se₃ by over half.", "The remaining notes are on the crystal's structure and ground state.", "The gap in r²SCAN is typically 20 to 30% too narrow, by our tests."], "caution": "The crystal's structure or ground state is in some doubt; see the notes after the results.", "values": {"sites": {"K1": {"Vzz_1e21_V_per_m2": -2.41, "asymmetry": 0.0, "Vzz_axis": "along c", "isotope": "39K", "quadrupole_coupling_size_MHz": 3.52, "highest_NQR_line_MHz": 1.76}, "K2": {"Vzz_1e21_V_per_m2": -2.0, "asymmetry": 0.0, "Vzz_axis": "along c", "isotope": "39K", "quadrupole_coupling_size_MHz": 2.92, "highest_NQR_line_MHz": 1.46}, "Sn": {"Vzz_1e21_V_per_m2": 4.37, "asymmetry": 0.0}, "Te": {"Vzz_1e21_V_per_m2": 1.09, "asymmetry": 0.0}, "O1": {"Vzz_1e21_V_per_m2": 10.6, "asymmetry": 0.62, "isotope": "17O", "quadrupole_coupling_size_MHz": 6.55, "highest_NQR_line_MHz": 1.85}, "O2": {"Vzz_1e21_V_per_m2": 11.0, "asymmetry": 0.55, "isotope": "17O", "quadrupole_coupling_size_MHz": 6.78, "highest_NQR_line_MHz": 1.93}}}, "structure": {"cell": {"a": 5.428, "c": 18.218}, "sites": [["K", "3a", 0, 0, 0], ["K", "3a", 0, 0, 0.2832], ["Sn", "3a", 0, 0, 0.4773], ["Te", "3a", 0, 0, 0.8046], ["O", "9b", 0.0699, 0.3572, 0.5355], ["O", "9b", 0.072, 0.7258, 0.4113]], "relaxed_in": "r²SCAN", "starting_structure": "a guess, made by putting other elements into another crystal's structure, and relaxing or resizing it with learned potentials"}, "ground_state": {"method": "r²SCAN", "program": "dft", "energy_above_hull_meV_per_atom": 6, "magnetic_order": "none"}, "notes_on_the_results": {"notes": ["The remaining notes are on the crystal's structure and ground state.", "The crystal lies 6 meV per atom above another structure of this formula, one from our own calculations in space group P-31c."]}, "run_times": {"this_property": ["r²SCAN single point with electric field gradients (10 atoms, 245 k-points): 26 s on 4 vCPUs (Intel Xeon)."]}}